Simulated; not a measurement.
{"formula": "LaBr3", "space_group": "P6_3/m", "property": "surface energy and band edges", "of": {"face": "(2 1 -3 0)", "termination": "2 Br, with Br at 0.30 Å and La at 1.22 Å beneath it as cut"}, "method": {"name": "r²SCAN+rVV10 on a slab, with HSE06 for the band edges that are marked so", "program": "our DFT code", "known_error": "In our tests on ten faces, ionisation energies were on average 0.4 eV off in HSE06 and 0.8 in r²SCAN, and up to 1.1 and 1.7 too low (MgO), and seven faces' affinities 0.3 and 0.4 eV off on average, and up to 0.9 and 1.2; the surface energy is untested."}, "notes": ["The band edges are the crystal's own, and leave out the face's states in the gap.", "The cut isn't flat, but goes round some atoms.", "The cut breaks 6.3 La–Br (3.16 Å) bonds per nm², for the two new faces together.", "The slab is bare and stoichiometric. A learned potential (PET-OMat) chose its cut and starting positions, from which r²SCAN+rVV10 relaxed it, with its middle held. A reconstruction may have been missed.", "The remaining notes are on the crystal's structure and ground state.", "Only estimates put some other structures of this formula higher, so one may still be lower. They rest partly on a stored DFT result in VASP's r²SCAN+rVV10, shifted by a fit to the scale of our DFT code's r²SCAN+rVV10, and partly on a structure that a learned potential relaxed, and DFT didn't.", "The gap of a halide in r²SCAN+rVV10 is typically 25 to 35% too narrow, by our tests."], "structure": {"cell": {"a": 7.964, "c": 4.509}, "sites": [["La", "2c", "1/3", "2/3", 0.25], ["Br", "6h", 0.3841, 0.086, 0.25]], "relaxed_in": "r²SCAN+rVV10", "starting_structure": "a measured one from the Crystallography Open Database", "slab": {"atoms": 48, "thickness_A": 15.6, "surface_cell": {"a": 4.51, "b": 21.07, "gamma": 90.0}}}, "values": {"surface_energy_J_per_m2": 0.25, "ionisation_energy_eV": 7.47, "electron_affinity_eV": 3.85, "ionisation_energy_hse06_eV": 7.89, "electron_affinity_hse06_eV": 3.25, "gap_at_face_eV": 3.47, "filled_surface_states_above_valence_top_eV": 0.14, "tensile_surface_stress_averaged_over_directions_N_per_m": 0.6, "outer_atoms_move_out_from_slab_middle_A": {"Br": {"least": -0.16, "greatest": 0.13}}}, "ground_state": {"method": "r²SCAN+rVV10", "program": "our DFT code", "energy_above_hull_meV_per_atom": 0, "magnetic_order": "none"}, "run_times": {"this_property": ["The learned potential PET-OMat, first guess at the structure, which DFT may not use (8 atoms): 7 s on 4 vCPUs (AMD EPYC).", "The learned potential PET-OMat, screening and relaxations of candidate slabs, 3 runs (at most 128 atoms): from 43 s (1 face) to 3.2 min (14 faces) on 16 vCPUs (AMD EPYC), summing to 4.8 min.", "Our DFT code, r²SCAN+rVV10 relaxation in a fixed cell, 6 runs (cell with vacuum): from 11 s (16 atoms, 12 k-points, 5 steps) to 68 s (48 atoms, 4 k-points, 4 steps) on 16 vCPUs (Intel Xeon), summing to 3.3 min.", "Our DFT code, r²SCAN+rVV10 single point, 7 runs: from 9 s (8 atoms, 50 k-points) to 49 s (32 atoms, 3 k-points, cell with vacuum) on 4 vCPUs (Intel Xeon), summing to 2.2 min.", "Our DFT code, r²SCAN+rVV10 single point, 5 runs (cell with vacuum): from 15 s (40 atoms, 10 k-points) to 20 s (48 atoms, 5 k-points) on 16 vCPUs (Intel Xeon), summing to 85 s.", "Our DFT code, r²SCAN+rVV10 single point with band energies, 3 runs (cell with vacuum): from 21 s (24 atoms, 15 k-points, bands at 22 k-points) to 50 s (48 atoms, 5 k-points, bands at 13 k-points) on 16 vCPUs (Intel Xeon), summing to 1.9 min.", "Our DFT code, r²SCAN+rVV10 single point with band energies, 2 runs (8 atoms, bands at 1 k-point): 7 s (45 k-points) and 8 s (36 k-points) on 4 vCPUs (Intel Xeon).", "Our DFT code, HSE06 single point with band energies (8 atoms, 36 k-points, bands at 2 k-points): 15 s on 16 vCPUs (Intel Xeon).", "Our DFT code, HSE06 single point, 3 runs (cell with vacuum): from 17 s (24 atoms, 3 k-points) to 31 s (32 atoms, 3 k-points) on 16 vCPUs, summing to 75 s.", "Together these used 3.6 vCPU-hours.", "These runs were for 3 cuts of its faces together."]}}